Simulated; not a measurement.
{"formula": "TlB3O5", "space_group": "C2/c", "property": "Bader charges", "method": {"name": "r²SCAN, with Bader's analysis of the density", "program": "our DFT code", "known_error": "In our tests on over 100 crystals, our DFT code's and VASP's mean charges of an element differed by 0.01 e in the median, and by about 0.3 e at most, in perchlorates, where our DFT code's match a calculation with all the electrons."}, "notes": ["A Bader charge is not an oxidation state: in a salt it's usually smaller, and in an alloy it also counts how the atoms share the space.", "Our own script averages the atoms' charges, and gives any maximum of the density on a bond between two like atoms of a non-metal or metalloid to those atoms.", "The values leave out spin–orbit coupling.", "The remaining notes are on the crystal's structure and ground state.", "The gap in r²SCAN is typically 20 to 30% too narrow, by our tests.", "With spin–orbit coupling a gap in r²SCAN is usually too narrow, so it needn't be nearer the real one than the gap without."], "values": {"mean_charges_e": {"Tl": 0.82, "B": 2.44, "O": -1.63}, "mean_basin_volumes_Å3": {"Tl": 27.1, "B": 1.3, "O": 13.4}}, "structure": {"cell": {"a": 9.991, "b": 8.849, "c": 9.112, "beta": 103.28}, "sites": [["Tl", "8f", 0.0826, 0.1497, 0.4406], ["B", "8f", 0.0732, 0.462, 0.9333], ["B", "8f", 0.1793, 0.2524, 0.8198], ["B", "8f", 0.1997, 0.4893, 0.2343], ["O", "8f", 0.0788, 0.488, 0.0985], ["O", "8f", 0.0897, 0.3046, 0.9025], ["O", "8f", 0.1558, 0.4395, 0.3677], ["O", "8f", 0.1921, 0.1003, 0.8039], ["O", "8f", 0.2496, 0.3534, 0.7521]], "relaxed_in": "r²SCAN", "starting_structure": "a calculated one from the Materials Project"}, "ground_state": {"method": "r²SCAN", "program": "our DFT code", "energy_above_hull_meV_per_atom": 0, "magnetic_order": "none"}, "run_times": {"this_property": ["Our DFT code, r²SCAN single point with Bader charges (36 atoms, 128 k-points): 23 s on 16 vCPUs (AMD EPYC)."]}}